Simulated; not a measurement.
{"formula": "RhIrGaAl", "space_group": "P4mm", "property": "relaxed structure and formation energy", "method": {"name": "r²SCAN", "program": "our DFT code", "known_error": "On alloys and other crystals with few anions or none in our tests, it missed measured formation enthalpies by 0.05 eV per atom and volumes by 1.5% on average. Its competing phases and elements may have used any of our builds. Put on one zero, their energies agreed within 0.13 meV per atom in nine of ten, but about one magnetic run in fifty ended in another state."}, "notes": ["A learned potential took the relaxation's first steps, and DFT finished it. No distortion of lower symmetry was looked for, except any that an order of spins or orbitals brings, so the crystal may be unstable against one.", "The values with spin–orbit coupling rest on a further run, with no atom moved. All the others leave it out. In our tests on six compounds, our DFT code and VASP differed by 0.01 eV per atom on average in the coupling's effect on the formation energy.", "The hull is built from a list of measured and predicted phases of these elements, in the same method. Most of those were relaxed by a learned potential and then loosely by DFT, which in a few left the potential's cell as it was.", "In our tests the cohesive energies of 22 transition metals missed by 0.4 eV per atom on average, and a compound carries its elements' errors in proportion.", "The states at the Fermi level are averaged over about 0.1 eV.", "The formation energy is relative to fcc Rh, fcc Ir, α-Ga and fcc Al.", "Our list of phases has no other structure of this formula, so none was compared."], "structure": {"cell": {"a": 2.998, "c": 5.996}, "sites": [["Rh", "1a", 0, 0, 0], ["Ir", "1a", 0, 0, 0.4969], ["Ga", "1b", 0.5, 0.5, 0.7538], ["Al", "1b", 0.5, 0.5, 0.2467]], "relaxed_in": "r²SCAN", "before_relaxation": {"source": "a calculated one from the Open Quantum Materials Database", "space_group": "P4mm", "cell": {"a": 3.026, "c": 6.051}, "sites": [["Rh", "1a", 0, 0, 0], ["Ir", "1a", 0, 0, 0.4952], ["Ga", "1b", 0.5, 0.5, 0.7524], ["Al", "1b", 0.5, 0.5, 0.2459]]}}, "values": {"formation_energy_eV_per_atom": -0.842, "energy_above_hull_meV_per_atom": 40, "cohesive_energy_eV_per_atom": 5.59, "band_gap_eV": 0.0, "states_at_fermi_level_per_eV_per_atom": 0.31, "unenhanced_sommerfeld_coefficient_mJ_per_K2_per_mol_of_atoms": 0.72, "density_g_per_cm3": 12.07, "volume_Å3_per_atom": 13.48, "magnetic_order": "none", "formation_energy_with_spin_orbit_eV_per_atom": -0.826, "band_gap_with_spin_orbit_eV": 0.0, "states_at_fermi_level_with_spin_orbit_per_eV_per_atom": 0.31, "dimensions_of_bonding": 3, "is_polar": true, "nearest_neighbours_Å": {"Rh–Ga": 2.58, "Rh–Al": 2.59, "Ir–Al": 2.6}, "neighbours": {"Rh": "4 Ga at 2.58 Å, 4 Al at 2.59 Å, 2 Ir at 2.98 and 3.02 Å and 4 Rh at 3.00 Å", "Ir": "4 Al at 2.60 Å, 4 Ga at 2.62 Å, 2 Rh at 2.98 and 3.02 Å and 4 Ir at 3.00 Å", "Ga": "4 Rh at 2.58 Å, 4 Ir at 2.62 Å, 2 Al at 2.96 and 3.04 Å and 4 Ga at 3.00 Å", "Al": "4 Rh at 2.59 Å, 4 Ir at 2.60 Å, 2 Ga at 2.96 and 3.04 Å and 4 Al at 3.00 Å"}, "lowest_mixture_of_other_formulas": [{"formula": "IrAl", "space_group": "Pm-3m", "share_of_atoms": 0.5, "formation_energy_eV_per_atom": -1.037, "structure_is_from": "the Materials Project"}, {"formula": "RhGa", "space_group": "Pm-3m", "share_of_atoms": 0.5, "formation_energy_eV_per_atom": -0.727, "structure_is_from": "the Materials Project"}], "energy_above_that_mixture_meV_per_atom": 40}, "notes_on_the_results": {"notes": ["No lower state came from starting with parallel spins."]}, "run_times": {"relaxation_and_ground_state": ["The learned potential PET-MAD, first guess at the structure, which DFT may not use (4 atoms): 12 s on 4 vCPUs (AMD EPYC).", "Our DFT code, r²SCAN single point, 4 runs (4 atoms): from 4 s (576 k-points, light settings) to 16 s (576 k-points, spin-polarised, light settings) on 4 vCPUs, summing to 33 s.", "Our DFT code, r²SCAN relaxation (4 atoms, 648 k-points, 5 steps): 15 s on 4 vCPUs (Intel Xeon).", "Our DFT code, r²SCAN relaxation (4 atoms, 3,872 k-points, 5 steps): 10 s on 16 vCPUs (AMD EPYC).", "Our DFT code, r²SCAN single point with band energies (4 atoms, 810 k-points, bands at 364 k-points): 11 s on 4 vCPUs (AMD EPYC).", "Our DFT code, r²SCAN single point with density of states (4 atoms, 2,744 k-points): 12 s on 4 vCPUs (AMD EPYC).", "Our DFT code, r²SCAN+SOC single point with density of states (4 atoms, 2,744 k-points): 14 s on 16 vCPUs (AMD EPYC).", "Together these used 12 vCPU-minutes."]}}